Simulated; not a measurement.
{"guest": "F", "face": "NiAl(110)", "about": "F on the face and between the atoms under it. That bears on whether it gathers at the face of a growing film of NiAl, or is buried in it. The face was cut from the crystal with a = 2.88 Å, with Al and Ni outermost.", "coverage": "4 F atoms in the cell, or 5.7 on each nm². One goes under the face while the others stay on their sites.", "method": "Plane-wave PAW DFT in VASP 6.6.1, with its usual datasets at 450 eV. rev-vdW-DF2 made the structures, from the proposals of the learned potential PET-MAD. RPBE, BEEF-vdW and r²SCAN+rVV10 are single points on those, with all lengths scaled to each one's own lattice. The face is an ideal one, in a small cell with no other defect, and energies are electronic unless they say otherwise. The slab is Al36Ni36, 10.3 Å thick with its lowest 24 atoms held, in a cell of 0.70 nm² by 23.7 Å. Its k-mesh is 3×3 for structures and 4×4 shifted for energies, which are extrapolated from a Gaussian smearing of 0.2 eV, and have a dipole correction. The slab's runs have no spin, and each state was tested for a magnet from one start in rev-vdW-DF2. Against rev-vdW-DF2's, lengths are +1.3% in RPBE, +0.7% in BEEF-vdW, -0.7% in r²SCAN+rVV10. A depth is measured from the surface that a ball of radius 4 Å traces as it rolls over the film's nuclei. An atom is on the face where that is negative, shallow down to 2.15 Å, and deep from there to 4.3 Å.", "search": "PET-MAD relaxed 64 layers on the lone atom's sites, and DFT 3 of them. The layer is the lowest whose atoms all stay apart and on the face. It was then lowered by 1 move of a single atom to a better site on the face. The atom that goes under is PET-MAD's most weakly bound, among those whose removal moves no other by over 0.9 Å, if there are any. PET-MAD relaxed 199 starts of that atom, on the face and under it, and found 20 minima that leave the other atoms on their sites. DFT relaxed the lowest few of each zone. A zone's state is the lowest that ended there. Any structure in which whole planes of the film had slid was set aside, even if lower, since these values are for the unfaulted film. PET-MAD then tried 96 bands between near minima, and 48 pushes of the atom. A top is the highest saddle that DFT converged on the lowest route that was found between two states, and was followed down on both sides. A route may begin at any site on the face whose depth is less than −0.8 Å, since moves along the face are taken to be easier. A lower state or route may exist, and a hop this near the face needn't have the bulk's barrier. Last, as a test, each buried state with a film atom over 0.6 Å off its clean site was shaken at random, by about 0.08 Å an atom, and relaxed again. One such shake can miss an unstable state.", "known_errors": ["Our check against measurements, mostly quoted ones, had only lone atoms in pure metals, with no halogen and only two on a lattice site. It added the interstitials' zero-point energies. For the deepest H's energy against the enthalpy of solution in the bulk, in 14 cases (H), rev-vdW-DF2 was off by a mean 0.11 eV (24% of their mean size), and by 21% in the changes between them, which met our mark. The first figure is 42% in RPBE, 52% in BEEF-vdW and 23% in r²SCAN+rVV10. For the face's state against the deepest, beside the enthalpy of segregation, in 15 cases (C, S, Si and H), rev-vdW-DF2 was off by a mean 0.29 eV (23% of their mean size), and by 56% in the changes between them, which missed our mark. The first figure is 25% in RPBE, 25% in BEEF-vdW and 30% in r²SCAN+rVV10. Those on a lattice site were off by 0.70 eV (50%) and 0.75 eV (79%), against measurements that we had marked beforehand as weak.", "For the barriers against measured ones, most of which are of diffusion in the bulk and were set beside the inner hop's, in 15 cases (C, H, N and O), rev-vdW-DF2 was off by a mean 0.24 eV (18% of their mean size), and by 34% in the changes between them, which missed our mark. The first figure is 17% in RPBE, 19% in BEEF-vdW and 19% in r²SCAN+rVV10.", "In random samples, the differences between a case's states and tops moved by a mean 0.01 eV (1% of their mean size) and at most 0.10 eV, in 174 cases, with two more k-points each way in rev-vdW-DF2. Lone atoms' formation energies then moved by a mean 0.01 eV (1% of their mean size) and at most 0.14 eV, in 171 cases. The Bader charges' grid wasn't tested.", "Our DFT code, a second code with its own datasets, differed on the energies between states and tops by a mean 0.02 eV (1% of their mean size) and at most 0.14 eV, in 122 cases, and in r²SCAN+rVV10 by a mean 0.02 eV (1% of their mean size) and at most 0.15 eV, in 122 cases. It didn't repeat the formation energies.", "On lattice sites, a larger slab moved those differences in rev-vdW-DF2 by a mean 0.11 eV (13% of their mean size) and at most 0.53 eV, in 18 cases, and the formation energies by a mean 0.09 eV (5% of their mean size) and at most 0.59 eV, in 20 cases.", "Between the atoms, a larger slab moved those differences in rev-vdW-DF2 by a mean 0.08 eV (4% of their mean size) and at most 0.37 eV, in 9 cases, and the formation energies by a mean 0.05 eV (4% of their mean size) and at most 0.20 eV, in 9 cases.", "With three times the starts, on the same potential, 1 of 119 states and 1 of 15 tops were new or over 0.05 eV lower."], "states": {"on the face": {"mean_formation_energy_eV": {"from": "HF less ½ H2, in the gas", "rev-vdW-DF2": -1.11, "RPBE": -0.83, "BEEF-vdW": -1.1, "r²SCAN+rVV10": -1.16, "range": "0.33 eV, 31% of their mean size", "signs": "agree"}, "in_rev-vdW-DF2": {"depth_Å": -1.7, "height_over_the_clean_face's_outermost_atoms_Å": 1.91, "nearest_neighbours_Å": {"Al": [1.7]}, "nearest_other_guest_Å": 4.16, "bader_charge_e": -0.85, "largest_move_of_a_film_atom_Å": 0.32, "strain_energy_of_the_film_without_its_guests_on_the_structures_mesh_eV": 1.0, "wavenumbers_cm-1": "65i 24 550", "it_and_its_neighbours_Å": "F 0.00 0.00 1.91; Al -0.07 -0.03 0.21; F -3.36 -2.70 1.55; F 3.20 2.63 1.55; F 4.24 -0.03 1.53"}}, "shallow": {"energy_over_that_on_the_face_eV": {"rev-vdW-DF2": 1.81, "RPBE": 2.1, "BEEF-vdW": 2.02, "r²SCAN+rVV10": 1.89, "range": "0.29 eV, 15% of their mean size", "signs": "agree"}, "in_rev-vdW-DF2": {"depth_Å": 0.63, "height_over_the_clean_face's_outermost_atoms_Å": -0.31, "nearest_neighbours_Å": {"Al": [1.91, 1.91], "Ni": [2.09, 2.29, 2.29], "F": [2.25]}, "nearest_other_guest_Å": 2.25, "bader_charge_e": -0.95, "largest_move_of_a_film_atom_Å": 0.79, "strain_energy_of_the_film_without_its_guests_on_the_structures_mesh_eV": 2.45, "wavenumbers_cm-1": "163 299 416", "it_and_its_neighbours_Å": "F 0.00 0.00 -0.31; Al -0.48 1.48 0.78; Al 0.48 -1.48 0.78; Ni 0.00 0.00 -2.41; F 0.00 0.00 1.93; Ni -2.12 -0.83 -0.16; Ni 2.12 0.84 -0.16; F -1.00 2.81 1.93; F 1.00 -2.81 1.93"}}, "deep": {"energy_over_that_on_the_face_eV": {"rev-vdW-DF2": 2.97, "RPBE": 3.23, "BEEF-vdW": 3.2, "r²SCAN+rVV10": 3.27, "range": "0.30 eV, 9% of their mean size", "signs": "agree"}, "in_rev-vdW-DF2": {"depth_Å": 3.38, "height_over_the_clean_face's_outermost_atoms_Å": -3.24, "nearest_neighbours_Å": {"Al": [1.86, 1.86], "Ni": [2.03]}, "nearest_other_guest_Å": 5.18, "bader_charge_e": -1.01, "largest_move_of_a_film_atom_Å": 0.93, "strain_energy_of_the_film_without_its_guests_on_the_structures_mesh_eV": 2.75, "wavenumbers_cm-1": "155 355 357", "it_and_its_neighbours_Å": "F 0.00 0.00 -3.24; Al 0.57 -1.47 -4.24; Al -0.49 1.50 -4.24; Ni 0.04 0.01 -1.21; F 0.99 -2.73 1.80; F -0.93 2.76 1.79; F 0.03 0.01 1.94"}}}, "doubts": ["Some of these results are doubtful; see the notes after them."], "notes_on_the_results": {"doubts": ["The deep state isn't the lowest that was found. A structure with one of the film's atoms moved by over 1.5 Å lies 1.17 eV lower, in rev-vdW-DF2 on the structures' mesh, and such structures weren't sought for themselves."]}, "run_times": ["a search with the learned potential PET-MAD, 10 runs (72 to 76 atoms): 35 to 5,886 s each on 16 vCPUs (AMD EPYC, Intel Xeon).", "rev-vdW-DF2 single point on a slab in our DFT code, 5 runs (72 to 76 atoms): 33 to 83 s each on 16 vCPUs (AMD EPYC, Intel Xeon).", "r²SCAN+rVV10 single point on a slab in our DFT code, 5 runs (72 to 76 atoms): 109 to 261 s each on 16 vCPUs (AMD EPYC, Intel Xeon)."]}